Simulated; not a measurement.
{"formula": "Tl2CaP4O12", "space_group": "I-4", "property": "spin–orbit splittings at the band edges", "method": {"name": "r²SCAN with spin–orbit coupling", "program": "dft", "known_error": "In our tests on 11 semiconductors with no atom heavier than tellurium, r²SCAN's split-off energies were typically 5% under the measured ones (in Carrier and Wei, arXiv:cond-mat/0403409), while its gaps are usually too narrow, and its spin splittings have had only one test against measurement (Sakano et al., arXiv:1205.3005)."}, "notes": ["The bands, and so the gap, were made self-consistent with spin–orbit coupling, with no atom moved.", "Coordinates of k are in the reciprocal axes of the conventional cell.", "The remaining notes are on the crystal's structure and ground state.", "The gap in r²SCAN is typically 20 to 30% too narrow, by our tests.", "With spin–orbit coupling a gap in r²SCAN is usually too narrow, so it needn't be nearer the real one than the gap without."], "structure": {"cell": {"a": 7.527, "c": 9.937}, "sites": [["Tl", "4e", 0, 0, 0.1675], ["Ca", "2c", 0, 0.5, 0.25], ["P", "8g", 0.1586, 0.2137, 0.5308], ["O", "8g", 0.0488, 0.8108, 0.5709], ["O", "8g", 0.1206, 0.6801, 0.0483], ["O", "8g", 0.1828, 0.7407, 0.342]], "relaxed_in": "r²SCAN", "starting_structure": "a guess, made by putting other elements into another crystal's structure, and relaxing or resizing it with learned potentials"}, "values": {"r²SCAN_gap_without_the_coupling_eV": 4.91, "r²SCAN_gap_with_the_coupling_eV": 4.5, "valence_top_at": "Γ", "conduction_bottom_at": "near k = (0.02, 0.65, 0.01)", "valence_spin_splitting_meV": 0, "valence_spin_splitting_coefficient_α_eV_Å": "under 0.05", "conduction_spin_splitting_meV": 200}, "ground_state": {"method": "r²SCAN", "program": "dft", "energy_above_hull_meV_per_atom": 0, "magnetic_order": "none"}, "notes_on_the_results": {"notes": ["Without the coupling, neither edge is a threefold level that lies clear of the other bands, so no split-off energy is given.", "Spins at the valence edge: the band's two branches lie within 1 meV of each other. Near Γ they have no splitting that is linear in k, or one with a coefficient under 0.05 eV Å.", "Spins at the conduction edge: the band's two branches lie 196 meV apart. The edge is a valley away from the k-points at which time reversal makes them meet, so it has no linear coefficient. Of such points the band comes nearest to the edge at the zone-boundary point k = (0, 0, 1), 124 meV higher, near which its branches part by 2αk, with α of 0.48 eV Å across [0 0 1] and next to nothing along it."]}, "run_times": {"this_property": ["r²SCAN+SOC single point with band energies (19 atoms, 45 k-points, with a search for the band edges over many further k-points): 1.9 min on 16 vCPUs (Intel Xeon)."]}}